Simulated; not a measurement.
{"material": "amorphous SiO₂/largely crystalline HfO₂ with an oxide layer of 50% Ca and 50% Dy", "family": "dipole layers between amorphous silica and largely crystalline hafnia", "design": {"dopant": "Ca", "codopant": "Dy", "share": 50}, "added_cations_1e14_per_cm2": {"Ca": 3.63, "Dy": 3.63}, "method": "Learned potentials made this structure. NEP89 quenched the two films, and PET-MAD relaxed them, and then, with every mass set to 25 u, melted the middle of the stack at 5000 K, held it at 3200 K for 4.5 ps, cooled it to 1400 K in 9 ps and then to 100 K, and relaxed it. r²SCAN in our DFT code at 500 eV (PAW, Γ point, dipole correction) then relaxed it for up to 12 steps, towards 0.12 eV/Å. Atoms tagged 0 stayed where the potentials put them, and those tagged 2 moved as one body. The undoped stacks' and crystalline oxides' values were calculated beforehand in our DFT code, with the same PAW files. A threshold shift is the vacuum step of a blank, which is the same stack with a layer of HfO₂, less this stack's. The learned potential is poor for open 4f shells, so it melted Y in place of Dy, and only the DFT relaxation tells the two apart. There Dy is trivalent, with its 4f electrons held in the core, so their levels are left out of the gap.", "check_against_measurements": "This method missed its check: for six elements, differences between mean shifts were 0.32 V off, where 0.25 was allowed and predicting no change gives 0.44. That supports a large change's direction, and not its size. The other quantities are unchecked. No measured shift was compared for Ca. Measured with Dy alone, in other stacks: about −0.25 V from a 1 nm cap, of which an unknown share reached the interface (Van Elshocht et al., Journal of Vacuum Science and Technology B 27, 209, 2009).", "limits": "There is no silicon channel, gate metal or fixed charge, and the layer was put at the interface by hand. The potentials have no explicit long-range electrostatics. PET-MAD's energies favour large dipoles more than r²SCAN's do, so it probably exaggerates differences between layers. The slab's free faces can set its gap. The melt's height is fixed by an assumed volume for each oxide, which the added thickness mostly repeats.", "note": "This is one small glass. Its step scatters from glass to glass by 0.6 to 1.2 V, depending on the layer, so only the mean of many is a prediction. A state's shares are as our DFT code divides it among the atoms, and another division would give other shares.", "caution": "Some of these results are doubtful; see the notes after them.", "zero_of_the_shifts": "The blank only adds HfO₂ to HfO₂, which should shift nothing, yet its vacuum step lies 0.26 ± 0.05 V from that of the stack with no layer, for an unknown cause. So the zero of these shifts is unsure by about that much, and those from the blank were mostly more negative than the measured ones.", "threshold_shift_of_all_cells_V": {"mean": -0.68, "standard_error": 0.082, "cells": 128, "mean_from_the_stack_with_no_layer": -0.415}, "r2SCAN": {"vacuum_step_hafnia_less_silica_eV": -1.294, "slab_gap_eV": 4.195, "highest_filled_state_shares": {"O": 0.94, "Si": 0.0, "Hf": 0.03, "Ca": 0.02, "Dy": 0.01}, "lowest_empty_state_shares": {"O": 0.43, "Si": 0.0, "Hf": 0.55, "Ca": 0.01, "Dy": 0.01}, "threshold_shift_V": 0.192, "largest_force_left_eV_per_angstrom": 0.101, "dopants": {"Ca": {"effective_coordination_number": 4.37, "oxygen_bond_angstrom": 2.325, "share_of_its_oxygens_on_Si": 0.5, "share_of_its_oxygens_on_Hf": 0.5}, "Dy": {"effective_coordination_number": 5.65, "oxygen_bond_angstrom": 2.276, "share_of_its_oxygens_on_Si": 0.35, "share_of_its_oxygens_on_Hf": 0.65}}, "Si_O_Si_bridges": 44, "oxygens_on_one_Si": 8, "O_O_bonds": 0}, "structure_from_the_learned_potentials": {"cell_angstrom": [10.5, 10.5, 29.0], "elements": "O Si O Si O O Si Si O Si O Si O O O O Si O O O O Si Si O O O Si O O O O O Si O O O O Si O O O O Si O O Si Si Si O O O Si O O Si O O O O O O Si Si O O O O O Si Si Si Si O O O O O Hf O Hf O Hf O O O O Hf O O O Hf O O O Hf Hf O O O O O Hf O O O Hf O O O O O Hf Hf Hf Hf Hf Hf O O Hf O O O O Hf Hf O Hf O O Hf O Hf O O O O Hf Hf Hf O O O O Ca O Dy O O O Ca O Ca O O Dy O O Ca Dy Dy O", "tags": "110001111000001110101000011001101010100010010100000011001001111111111100121211121111221212211211111221221222122112122122212212122222111122121211111111111111111111", "positions_angstrom": [[5.689, 1.887, 14.304], [5.474, 2.16, 12.748], [5.775, 4.204, 5.686], [0.482, 7.724, 6.329], [7.397, 4.171, 7.696], [2.739, 3.7, 10.175], [8.007, 9.394, 11.777], [1.996, 7.8, 12.433], [6.424, 3.446, 12.335], [7.151, 4.893, 6.249], [1.87, 5.605, 8.565], [2.647, 4.184, 8.575], [4.549, 8.046, 6.587], [10.038, 4.964, 7.561], [6.9, 2.621, 9.769], [7.154, 5.085, 10.395], [6.434, 6.47, 9.926], [0.224, 9.252, 5.785], [7.623, 7.538, 9.661], [6.677, 8.81, 7.7], [5.84, 1.021, 11.685], [1.114, 0.074, 6.238], [10.056, 5.0, 5.93], [2.691, 8.866, 8.49], [0.391, 0.531, 7.606], [0.737, 6.751, 12.472], [3.073, 3.82, 11.781], [0.072, 7.45, 7.905], [1.223, 1.496, 5.456], [10.172, 6.102, 10.127], [3.852, 2.467, 12.474], [8.544, 4.627, 5.425], [2.963, 9.32, 10.052], [0.797, 4.043, 5.449], [1.995, 4.037, 12.933], [3.434, 2.932, 5.741], [7.287, 9.924, 10.366], [5.918, 7.465, 7.218], [4.088, 4.281, 7.84], [10.306, 6.548, 5.447], [3.417, 7.147, 13.026], [8.363, 1.619, 7.791], [0.286, 5.98, 8.585], [8.774, 2.953, 11.488], [2.669, 10.062, 6.291], [7.345, 3.592, 10.983], [9.507, 0.617, 8.413], [7.537, 9.067, 9.046], [5.611, 6.534, 8.511], [2.092, 7.518, 6.277], [8.942, 9.605, 8.518], [4.738, 3.371, 6.643], [8.755, 0.256, 12.239], [9.804, 1.132, 9.909], [7.131, 2.637, 8.181], [1.788, 3.089, 7.703], [8.988, 5.548, 12.591], [5.706, 2.26, 7.414], [6.842, 6.506, 6.281], [5.737, 6.395, 13.709], [4.612, 9.446, 10.381], [9.552, 1.466, 11.452], [4.746, 6.328, 12.456], [5.456, 6.945, 11.123], [4.243, 4.909, 11.912], [2.297, 0.139, 10.641], [6.562, 9.163, 12.552], [2.341, 8.043, 10.872], [5.273, 9.997, 11.772], [9.779, 6.616, 11.685], [1.808, 2.898, 6.065], [3.081, 8.616, 6.925], [3.572, 0.32, 17.919], [1.947, 9.088, 23.571], [7.271, 2.855, 17.463], [5.448, 9.086, 23.567], [7.134, 0.253, 17.983], [0.17, 6.908, 19.433], [1.939, 0.292, 19.943], [3.698, 2.688, 23.133], [8.971, 5.148, 15.999], [3.662, 1.71, 19.379], [3.726, 5.505, 17.97], [5.435, 2.806, 19.345], [3.7, 4.158, 21.742], [7.2, 4.157, 21.751], [5.37, 4.215, 17.767], [1.956, 6.645, 23.515], [1.928, 8.055, 19.8], [0.197, 4.161, 21.754], [7.197, 2.684, 23.137], [0.48, 0.421, 17.836], [5.364, 0.303, 19.864], [8.947, 6.644, 23.522], [3.744, 6.88, 19.42], [0.148, 1.729, 19.438], [8.808, 7.89, 19.206], [0.083, 2.936, 17.543], [1.982, 5.557, 19.845], [1.951, 3.837, 23.563], [7.202, 1.432, 21.551], [8.874, 4.329, 17.834], [3.706, 6.686, 21.557], [0.19, 1.435, 21.556], [1.847, 4.653, 16.025], [5.45, 5.275, 22.039], [0.195, 9.406, 21.757], [7.2, 6.684, 21.56], [9.116, 0.084, 15.978], [3.696, 9.406, 21.75], [8.946, 3.835, 23.571], [7.192, 6.669, 19.506], [1.978, 4.324, 18.072], [3.699, 7.937, 23.143], [1.982, 9.457, 18.372], [0.197, 7.94, 23.15], [8.948, 5.276, 22.047], [5.261, 4.212, 15.813], [5.449, 1.392, 23.503], [7.198, 7.936, 23.147], [3.696, 1.431, 21.551], [9.052, 0.305, 19.863], [7.2, 9.404, 21.752], [5.449, 6.642, 23.516], [10.499, 1.591, 15.96], [0.196, 2.688, 23.141], [0.202, 5.502, 18.002], [5.449, 0.02, 22.034], [0.2, 6.687, 21.565], [8.946, 9.087, 23.575], [1.946, 0.023, 22.04], [5.445, 3.834, 23.563], [5.259, 9.654, 18.013], [1.711, 1.647, 14.937], [4.179, 9.995, 12.955], [8.953, 5.469, 19.869], [1.946, 1.396, 23.507], [8.946, 0.024, 22.04], [7.192, 1.696, 19.393], [1.951, 5.277, 22.041], [1.894, 2.833, 19.535], [8.944, 1.393, 23.514], [7.069, 5.444, 17.921], [3.593, 8.305, 17.854], [7.19, 4.857, 14.504], [0.353, 1.755, 12.306], [9.127, 9.638, 17.959], [5.734, 8.023, 19.13], [9.03, 8.134, 11.769], [0.456, 8.201, 17.673], [0.332, 6.35, 15.913], [5.399, 5.578, 19.95], [10.29, 3.766, 13.262], [8.908, 2.823, 19.478], [9.084, 2.526, 14.962], [7.211, 1.192, 15.817], [5.816, 9.71, 16.106], [1.589, 9.037, 13.357], [5.042, 8.515, 14.425], [3.261, 3.346, 15.14], [2.138, 0.535, 12.779], [3.539, 2.98, 17.547]]}, "structure_after_r2SCAN": {"cell_angstrom": [10.5, 10.5, 29.0], "elements": "O Si O Si O O Si Si O Si O Si O O O O Si O O O O Si Si O O O Si O O O O O Si O O O O Si O O O O Si O O Si Si Si O O O Si O O Si O O O O O O Si Si O O O O O Si Si Si Si O O O O O Hf O Hf O Hf O O O O Hf O O O Hf O O O Hf Hf O O O O O Hf O O O Hf O O O O O Hf Hf Hf Hf Hf Hf O O Hf O O O O Hf Hf O Hf O O Hf O Hf O O O O Hf Hf Hf O O O O Ca O Dy O O O Ca O Ca O O Dy O O Ca Dy Dy O", "tags": "110001111000001110101000011001101010100010010100000011001001111111111100121211121111221212211211111221221222122112122122212212122222111122121211111111111111111111", "positions_angstrom": [[5.441, 1.926, 14.173], [5.364, 2.166, 12.61], [5.775, 4.204, 5.686], [0.482, 7.724, 6.329], [7.397, 4.171, 7.696], [2.83, 3.76, 10.133], [7.934, 9.58, 11.697], [1.866, 7.872, 12.405], [6.407, 3.382, 12.25], [7.151, 4.893, 6.249], [1.87, 5.605, 8.565], [2.647, 4.184, 8.575], [4.549, 8.046, 6.587], [10.038, 4.964, 7.561], [6.876, 2.598, 9.755], [7.041, 5.094, 10.352], [6.351, 6.496, 9.945], [0.224, 9.252, 5.785], [7.552, 7.578, 9.759], [6.677, 8.81, 7.7], [5.669, 0.989, 11.585], [1.114, 0.074, 6.238], [10.056, 5.0, 5.93], [2.691, 8.866, 8.49], [0.391, 0.531, 7.606], [0.564, 6.854, 12.489], [3.057, 3.902, 11.721], [0.072, 7.45, 7.905], [1.223, 1.496, 5.456], [10.154, 6.18, 10.103], [3.752, 2.501, 12.331], [8.544, 4.627, 5.425], [2.919, 9.351, 10.029], [0.797, 4.043, 5.449], [1.884, 4.166, 12.721], [3.434, 2.932, 5.741], [7.255, 10.051, 10.26], [5.918, 7.465, 7.218], [4.088, 4.281, 7.84], [10.306, 6.548, 5.447], [3.23, 7.143, 12.976], [8.363, 1.619, 7.791], [0.286, 5.98, 8.585], [8.807, 3.117, 11.355], [2.669, 10.062, 6.291], [7.308, 3.62, 10.918], [9.507, 0.617, 8.413], [7.537, 9.067, 9.046], [5.611, 6.534, 8.511], [2.092, 7.518, 6.277], [8.942, 9.605, 8.518], [4.738, 3.371, 6.643], [8.566, 0.487, 12.211], [9.807, 1.147, 9.917], [7.131, 2.637, 8.181], [1.788, 3.089, 7.703], [8.735, 5.824, 12.378], [5.706, 2.26, 7.414], [6.842, 6.506, 6.281], [5.636, 6.728, 13.674], [4.549, 9.371, 10.381], [9.513, 1.592, 11.432], [4.638, 6.437, 12.477], [5.27, 6.918, 11.062], [4.265, 4.896, 12.161], [2.306, 0.212, 10.571], [6.532, 9.194, 12.438], [2.17, 8.133, 10.85], [5.186, 9.948, 11.771], [9.657, 6.838, 11.564], [1.808, 2.898, 6.065], [3.081, 8.616, 6.925], [3.782, 0.731, 17.283], [2.12, 9.528, 22.918], [7.458, 3.308, 16.942], [5.62, 9.526, 22.914], [7.306, 0.715, 17.388], [0.364, 7.348, 18.783], [2.122, 0.706, 19.277], [3.871, 3.129, 22.48], [9.278, 5.516, 15.388], [3.824, 2.123, 18.761], [3.915, 5.939, 17.327], [5.605, 3.218, 18.781], [3.873, 4.598, 21.089], [7.373, 4.597, 21.098], [5.575, 4.62, 17.239], [2.129, 7.085, 22.862], [2.162, 8.5, 19.109], [0.37, 4.601, 21.101], [7.37, 3.124, 22.484], [0.609, 0.812, 17.222], [5.547, 0.732, 19.254], [9.12, 7.084, 22.869], [3.933, 7.314, 18.756], [0.321, 2.152, 18.815], [8.972, 8.297, 18.599], [0.232, 3.326, 16.945], [2.167, 6.01, 19.216], [2.124, 4.277, 22.91], [7.374, 1.872, 20.898], [9.088, 4.741, 17.228], [3.879, 7.126, 20.904], [0.363, 1.875, 20.903], [2.063, 5.009, 15.488], [5.623, 5.716, 21.386], [0.368, 9.847, 21.104], [7.373, 7.125, 20.907], [9.259, 0.406, 15.376], [3.869, 9.846, 21.097], [9.118, 4.276, 22.918], [7.369, 7.077, 18.848], [2.158, 4.755, 17.489], [3.872, 8.378, 22.49], [2.166, 9.891, 17.685], [0.37, 8.38, 22.497], [9.12, 5.716, 21.394], [5.455, 4.444, 15.312], [5.622, 1.832, 22.85], [7.371, 8.377, 22.494], [3.869, 1.872, 20.898], [9.216, 0.732, 19.224], [7.373, 9.844, 21.099], [5.622, 7.082, 22.863], [10.602, 1.911, 15.42], [0.369, 3.128, 22.488], [0.401, 5.932, 17.39], [5.622, 0.46, 21.381], [0.373, 7.127, 20.912], [9.118, 9.528, 22.922], [2.119, 0.464, 21.386], [5.618, 4.274, 22.91], [5.471, 10.074, 17.459], [1.919, 1.812, 14.65], [4.082, 9.934, 12.934], [9.103, 5.882, 19.201], [2.119, 1.836, 22.854], [9.119, 0.464, 21.387], [7.392, 2.154, 18.789], [2.124, 5.717, 21.388], [2.047, 3.256, 18.947], [9.117, 1.834, 22.861], [7.256, 5.917, 17.199], [3.778, 8.712, 17.067], [7.311, 5.336, 14.228], [0.286, 1.83, 12.346], [9.265, 10.021, 17.352], [5.848, 8.417, 18.554], [9.084, 8.414, 11.652], [0.619, 8.622, 17.062], [0.595, 6.778, 15.249], [5.594, 5.966, 19.279], [10.216, 4.156, 13.018], [9.113, 3.264, 18.913], [9.084, 2.884, 14.552], [7.356, 1.555, 15.282], [6.123, 9.906, 15.633], [1.503, 9.083, 13.389], [4.677, 8.558, 14.64], [3.455, 3.534, 14.748], [2.118, 0.6, 12.702], [3.711, 3.382, 17.034]]}, "notes_on_the_results": {"known_limit": "Where our DFT code holds a lanthanide's 4f shell in the core, it uses pslibrary's PAW files with an added f projector. That projector was set by agreement with VASP, so a repeat in VASP isn't wholly independent. "}, "run_times": ["melt and quench of 2 cells with the learned potential PET-MAD, 64 runs (162 atoms): 2,986 to 5,353 s each on 4 vCPUs (AMD EPYC, Intel Xeon).", "r²SCAN relaxation in our DFT code, 128 runs (162 atoms): 137 to 1,012 s each on 16 vCPUs (AMD EPYC, Intel Xeon).", "HSE06 single point in our DFT code, 4 runs (162 atoms): 480 to 729 s each on 16 vCPUs (AMD EPYC)."]}